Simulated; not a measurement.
{"formula": "Ag2PdAuI6", "space_group": "P-1", "property": "effective masses", "method": {"name": "r²SCAN+rVV10 without spin–orbit coupling or phonons, as the bare bands' conductivity masses, averaged over each edge's carriers at 300 K", "program": "The DFT code and BoltzTraP2 26.3.1", "known_error": "Our tests don't cover masses that fail their checks, or that are from a gap under 0.1 eV."}, "notes": ["Carrier masses, by BoltzTraP2 on the DFT code's bands in r²SCAN+rVV10 without spin–orbit coupling, whose gap is 0.07 eV. They are averaged over the carriers in all of a band edge's valleys at 300 K, with one relaxation time. The figures in these notes are only a guide, and aren't given as values.", "The remaining notes are on the crystal's structure and ground state.", "r²SCAN+rVV10 can choose the wrong magnetic order, or give one to a crystal that really has none."], "caution": "Some of these results are doubtful; see the notes after them.", "values": {"electron_mass_mₑ": null, "hole_mass_mₑ": null}, "structure": {"cell": {"a": 7.021, "b": 7.267, "c": 7.595, "alpha": 97.09, "beta": 102.87, "gamma": 117.65}, "sites": [["Ag", "2i", 0.3715, 0.6751, 0.985], ["Pd", "1a", 0, 0, 0], ["Au", "1h", 0.5, 0.5, 0.5], ["I", "2i", 0.0739, 0.3544, 0.2157], ["I", "2i", 0.2603, 0.291, 0.7168], ["I", "2i", 0.3633, 0.0222, 0.2217]], "relaxed_in": "r²SCAN+rVV10", "starting_structure": "a calculated one from the Alexandria database"}, "ground_state": {"method": "r²SCAN+rVV10", "program": "dft", "energy_above_hull_meV_per_atom": 43, "magnetic_order": "antiferromagnetic"}, "notes_on_the_results": {"notes": ["Electrons: 0.66 mₑ at 17° from the normal to the ab plane, 1.86 at 20° from [110] and 3.03 at 20° from b, with a harmonic mean of 1.26. Their density-of-states mass, with all bands and valleys, is 2.34 mₑ. At the edge's own wavevector, the next band of its spin lies 0.50 eV higher. Among the states within 0.1 eV of the edge, that vertical distance falls to about 0.23 eV.", "Holes: 1.24 mₑ at 18° from the normal to the bc plane, 1.72 at 16° from c and 4.60 at 15° from [1−10], with a harmonic mean of 1.87. Their density-of-states mass, with all bands and valleys, is 3.48 mₑ. At the edge's own wavevector, the next band of its spin lies 0.62 eV lower. Among the states within 0.1 eV of the edge, that vertical distance falls to about 0.30 eV.", "The magnetic cell is twice as large as the crystal's primitive cell. That folds the bands, so the next band can be the same one, brought from another wavevector.", "With a gap under 0.1 eV the masses are unsure, since a slight error in the levels could close it, or change a light mass greatly.", "The remaining notes are on the crystal's structure and ground state.", "In r²SCAN+rVV10, a gap as narrow as this crystal's is often half the real one, or less."]}, "run_times": {"this_property": ["r²SCAN+rVV10 single point with band energies, 7 runs (20 atoms, 168 k-points, spin-polarised): from 3.9 min (bands at 1 k-point) to 11 min (bands at 288 k-points) on 16 vCPUs (Intel Xeon), summing to 49 min.", "BoltzTraP2, band interpolation and Boltzmann transport (20 atoms, 10 bands, 755 irreducible k-points): 29 s on 4 vCPUs (Intel Xeon).", "Together these used 13 vCPU-hours."]}}